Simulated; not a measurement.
{"formula": "WSb2S", "space_group": "C2/m", "property": "electric field gradients and quadrupole couplings", "method": {"name": "r²SCAN", "program": "dft", "known_error": "In our tests on 74 crystals, 83 quadrupole couplings of various elements lay typically 10% from the measured ones, and within 25% four times in five, though small ones can be far off."}, "notes": ["The gradients are for atoms at rest. Vzz is the tensor's principal value of largest size. A coupling is the size of eQVzz/h, for the isotope's tabulated quadrupole moment Q (Stone, IAEA, INDC(NDS)-0833, 2021). A site's number counts its element's sites in the structure's order.", "Spin–orbit coupling is left out, which can move the gradients at and beside W and Sb. In our tests it moved some heavy elements' by next to nothing, and Bi's in Bi₂Se₃ by over half.", "We haven't compared a gradient at W with measurement, so the known error doesn't cover it."], "caution": "Some of these results are doubtful; see the notes after them.", "values": {"sites": {"W": {"Vzz_1e21_V_per_m2": -7.92, "asymmetry": 0.85}, "Sb1": {"Vzz_1e21_V_per_m2": 10.9, "asymmetry": 0.75, "Vzz_axis": "along a", "isotope": "121Sb", "quadrupole_coupling_size_MHz": 143, "highest_NQR_line_MHz": 39.3}, "Sb2": {"Vzz_1e21_V_per_m2": -27.9, "asymmetry": 0.57, "Vzz_axis": "at 48° to its shortest bond (to W)", "isotope": "121Sb", "quadrupole_coupling_size_MHz": 366, "highest_NQR_line_MHz": 104}, "S": {"Vzz_1e21_V_per_m2": -3.04, "asymmetry": 0.01, "isotope": "33S", "quadrupole_coupling_size_MHz": 5.1, "highest_NQR_line_MHz": 2.55}}}, "structure": {"cell": {"a": 18.462, "b": 3.231, "c": 6.538, "beta": 94.05}, "sites": [["W", "4i", 0.2439, 0, 0.3318], ["Sb", "4i", 0.0224, 0, 0.7962], ["Sb", "4i", 0.1731, 0, 0.925], ["S", "4i", 0.3441, 0, 0.5869]], "relaxed_in": "r²SCAN", "starting_structure": "a calculated one from the Alexandria database"}, "ground_state": {"method": "r²SCAN", "program": "dft", "energy_above_hull_meV_per_atom": 54, "magnetic_order": "none"}, "notes_on_the_results": {"notes": ["By Löwdin's projections, Sb1's p orbital along the axis of Vzz holds 0.95 electrons, and the two across it 1.09 each on average; Sb2's p orbital along the axis of Vzz holds 1.30 electrons, and the two across it 1.02 each on average. These counts move charge from anions to cations, so they compare only between sites with like neighbours, and to about 0.03 electron. In our tests such counts followed large changes of a gradient, but not always those of about 10%.", "At W and S, a coarser mesh of k-points may change the gradient by up to a quarter, or by 0.04 × 10²¹ V/m² where it is small.", "Where the asymmetry is near 1, Vzz's sign and axis say little."]}, "run_times": {"this_property": ["r²SCAN single point with electric field gradients, 2 runs (8 atoms): 17 s (1,080 k-points) and 32 s (2,250 k-points) on 16 vCPUs (AMD EPYC).", "r²SCAN single point (8 atoms, 480 k-points): 14 s on 16 vCPUs (AMD EPYC).", "Together these used 17 vCPU-minutes."]}}